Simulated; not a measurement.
{"formula": "Ti3NbFe4", "space_group": "P4/mmm", "property": "magnetic ground state among collinear orders", "method": {"name": "r²SCAN", "program": "dft", "known_error": "On metals of V to Ni other than oxides and halides in our tests, it told rightly whether a magnet has a net moment or is an antiferromagnet in 82 of 96, made strong magnets' net moments 14% too large on average, and gave moments to 13 of 22 that have no magnetic order. Its competing phases and elements may have used any of our builds. Put on one zero, their energies agreed within 0.13 meV per atom in nine of ten, but about one magnetic run in fifty ended in another state."}, "notes": ["The moments are spins alone, and a site's is that within a sphere whose radius is about 0.4 of its atom's shortest bond.", "A label such as Ti1 counts that element's sites, in the structure's order.", "The polarisation is averaged over about 0.1 eV.", "Moments that are too large can reverse the polarisation's sign, as they do in iron.", "r²SCAN puts the magnetic metals Cr, Fe and Co too low in energy beside many of their compounds, so one that has been made can seem unstable, most of all where that element is among its competing phases.", "In our tests r²SCAN made most magnetic metals' net moments too large, a few by over half. A weak moment can be several times too large, and even a large one may not be real."], "caution": "Some of these results are doubtful; see the notes after them.", "values": {"magnetic_order": "ferrimagnetic", "kind_of_order_is_decided_in_this_method": true, "net_moment_μB_per_formula_unit": 2.58, "magnetisation_T": 0.27, "site_moments_μB": {"Ti1": -0.89, "Ti2": -0.85, "Nb": -0.56, "Fe1": 1.95, "Fe2": 1.85}, "spin_polarisation_at_fermi_level_percent": 14, "list_of_orders": [{"order": "the ground state's order (spins opposed in all of the Fe1–Ti2 pairs at 2.57 Å, all of the Fe1–Ti1 pairs at 2.57 Å, all of the Fe2–Ti2 pairs at 2.58 Å, none of the Fe1–Fe1 pairs at 2.95 Å, none at 2.98 Å and none of the Fe2–Fe2 pairs at 3.13 Å)", "energy_meV_per_magnetic_atom": 0}, {"order": "spins opposed in none of the Fe1–Fe1 pairs at 2.95 Å, half at 2.98 Å and none of the Fe2–Fe2 pairs at 3.13 Å (no moment on Ti and 0.5 to 1.4 μB on Fe)", "energy_meV_per_magnetic_atom": 2.0}, {"order": "spins opposed in all of the Fe1–Ti2 pairs at 2.57 Å, all of the Fe1–Ti1 pairs at 2.57 Å, all of the Fe2–Ti2 pairs at 2.58 Å, none of the Fe1–Fe1 pairs at 2.95 Å, none at 2.98 Å and all of the Fe2–Fe2 pairs at 3.13 Å (0.5 μB on Ti and 0.8 to 1.4 μB on Fe)", "energy_meV_per_magnetic_atom": 3.9}]}, "structure": {"cell": {"a": 3.023, "c": 12.109}, "sites": [["Ti", "1a", 0, 0, 0], ["Ti", "2g", 0, 0, 0.2467], ["Nb", "1b", 0, 0, 0.5], ["Fe", "2h", 0.5, 0.5, 0.1235], ["Fe", "2h", 0.5, 0.5, 0.3714]], "relaxed_in": "r²SCAN", "starting_structure": "a calculated one from the Alexandria database"}, "ground_state": {"method": "r²SCAN", "program": "dft", "energy_above_hull_meV_per_atom": 58}, "notes_on_the_results": {"notes": ["By their coarse meshes of k-points, the list's energies can be several meV off.", "This is the lowest state found from 51 collinear starts. The list's distances and energies, per Fe, are from rougher runs with fewer k-points, on the structure relaxed from parallel spins. With the two compared states relaxed and with the full k-points, this state lies 5.5 meV per Fe below the state that parallel spins led to. Some spins of a parallel start turned over by themselves, so there is no relaxed parallel state to compare with. The list leaves out further states, from +5.5 up."]}}